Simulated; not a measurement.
{"material": "Au₂Ga on InGaAs₂(001)", "family": "metallic compounds on III–V and II–VI semiconductors", "design": {"semiconductor": "InGaAs2", "face": "(001)", "contact": "Au2Ga"}, "name": "Au₂Ga on InGaAs₂(001)", "semiconductor": "InGaAs2", "semiconductor_face": "(001)", "contact": "Au2Ga", "contact_structure": "relaxed from COD 1510410", "contact_space_group": "Cmc2_1", "spin": "none, so any magnetic order is left out", "terminating_element": null, "segregated_element": null, "method": "Periodic cells of alternating semiconductor and contact, each with two interfaces and its own orientation of the contact, which takes the strain. The learned potential PET-MAD chose each cell's endings and arrangement. Our DFT code then relaxed all but the semiconductor's middle in r²SCAN (PAW, 480 eV). A barrier joins r²SCAN's Fermi level to the bulk's HSE06 band edges through the electrostatic potential in that middle, with spin–orbit coupling in the valence edge. It and the interface energy are means of the cell's two interfaces. The interface energy is against the bulk semiconductor and the strained contact, whose strain energy is the learned potential's, at the chemical potentials given, which are in the middle of any range that is left free, and against the pure element for any added atoms. That with no reservoir has each cell at the potentials that favour it least, of those that the two crystals allow with the difference between the two mixed elements held as given. A relaxation has settled once its forces are under 0.12 eV/Å and the next step promises under 0.03 eV, or once they are under 0.35 eV/Å and two steps have gained under 0.03 eV.", "check_against_measurements": {"summary": "This method failed its comparison with measurements on such contacts. Against 47 published barriers of cleanly laid contacts on III–V crystals, nearly all pure metals and two on an antimony-covered face, it was 0.30 eV off (root mean square), and 0.19 eV too low on average. The difference between two contacts on one crystal was 0.22 eV off, which is worse than the 0.17 eV of predicting none, though the difference between two semiconductors under one metal did beat that. These compounds, the ordered alloys and interface energies are unchecked. So these values are this method's, and aren't known to be a real contact's.", "properties": {}}, "notes": ["with one cell, the barrier is that of the arrangement found, and another search could give a different one", "arsenic's chemical potential is against its layers as r²SCAN relaxed them, which lie much further apart than in grey arsenic", "every interface is clean and at 0 K; the search lets the outer 3 to 4 Å of each crystal mix, which for a reactive metal can take up most or all of the contact, as that may be only 11 Å thick", "the search is short and can miss the lowest arrangement, and the barriers have no image lowering or band bending", "the k-mesh is shifted to leave out the zone's centre, so states at a band's very edge aren't sampled; a negative barrier means that the Fermi level lies in the band, and its size is rough", "VASP supplied the band edges' small steps from the k-mesh to the true extrema, and the spin–orbit shift", "the two mixed elements' chemical potentials differ as the energies of formation of InAs and GaAs do, or as nearly as the contact allows", "InGaAs₂ is an ordered crystal, which stands for the alloy with equal parts"], "caution": "Some of these results are doubtful; see the notes after them.", "electron_barrier_eV": 0.1, "hole_barrier_eV": 0.42, "hse06_band_gap_eV": 0.52, "interface_energy_J_per_m2": 0.27, "interface_energy_with_no_reservoir_J_per_m2": 0.33, "values_are": "means over the cells", "cells_without_a_result": 0, "barrier_standard_error_eV": 0.14, "barrier_standard_error_is": "from the 0.14 eV by which such a contact's cells usually scatter", "chemical_potentials_against_the_elements_eV": {"In": -0.14, "Ga": -0.27, "As": -0.59, "Au": -0.07}, "cells": [{"contact_face": "(010)", "contact_strains_percent": [-2.4, -4.4], "area_angstrom2": 86.3, "formula": "As40Au73Ga56In25", "electron_barrier_eV": 0.1, "hole_barrier_eV": 0.42, "interface_energy_J_per_m2": 0.27, "k_mesh": [4, 4, 1], "largest_force_eV_per_angstrom": 0.061, "relaxation_settled": true, "thickest_mixed_layer_angstrom": 0.0, "contact_atoms": 109, "contact_atoms_over_3.6_angstrom_from_the_semiconductors": 85, "structure_from_the_learned_potential": {"lattice_angstrom": [[4.154, 8.308, 0.0], [-8.308, 4.154, 0.0], [2.428, 0.301, 47.994]], "species": ["Ga", "Ga", "Au", "Au", "Au", "Ga", "Au", "Ga", "Au", "Ga", "Ga", "Ga", "Au", "Ga", "Au", "Au", "Au", "Au", "Au", "Au", "In", "In", "In", "In", "In", "As", "As", "As", "As", "As", "Ga", "Ga", "Ga", "Ga", "Ga", "As", "As", "As", "As", "As", "In", "In", "In", "In", "In", "As", "As", "As", "As", "As", "Ga", "Ga", "Ga", "Ga", "Ga", "As", "As", "As", "As", "As", "In", "In", "In", "In", "In", "As", "As", "As", "As", "As", "Ga", "Ga", "Ga", "Ga", "Ga", "As", "As", "As", "As", "As", "In", "In", "In", "In", "In", "As", "As", "As", "As", "As", "Ga", "Ga", "Ga", "Ga", "Ga", "As", "As", "As", "As", "As", "In", "In", "In", "In", "In", "Au", "Au", "Au", "Au", "Au", "Au", "Ga", "Ga", "Ga", "Ga", "Au", "Au", "Au", "Au", "Au", "Au", "Au", "Au", "Au", "Au", "Au", "Ga", "Ga", "Ga", "Ga", "Ga", "Ga", "Ga", "Ga", "Au", "Au", "Au", "Au", "Au", "Au", "Au", "Au", "Au", "Au", "Au", "Au", "Ga", "Ga", "Ga", "Ga", "Au", "Au", "Au", "Au", "Au", "Au", "Au", "Au", "Ga", "Ga", "Ga", "Ga", "Au", "Au", "Au", "Au", "Au", "Au", "Au", "Au", "Au", "Au", "Au", "Au", "Ga", "Ga", "Ga", "Ga", "Ga", "Ga", "Ga", "Ga", "Au", "Au", "Au", "Au", "Au", "Au", "Au", "Au", "Au", "Au", "Au", "Au"], "cartesian_positions_angstrom": [[-6.349, 6.111, -14.328], [-3.106, 7.387, -14.711], [-3.3, 2.518, -14.853], [2.856, 4.372, -14.703], [-0.121, 3.611, -14.591], [-0.247, 8.472, -15.06], [-2.384, 9.904, -14.425], [-1.096, 1.209, -14.974], [-4.434, 6.641, -12.491], [0.155, 6.26, -12.956], [-3.317, 4.506, -13.138], [-4.566, 11.631, -12.917], [0.008, 1.627, -12.476], [-4.466, 1.964, -12.655], [-5.956, 4.079, -12.284], [1.4, 8.386, -12.01], [-1.651, 8.055, -12.246], [1.573, 4.187, -12.004], [-4.126, 9.344, -12.012], [-1.184, 4.198, -11.881], [-6.285, 6.123, -10.327], [-2.11, 6.221, -10.307], [-2.048, 2.14, -10.316], [-2.122, 10.418, -10.331], [2.094, 6.302, -10.307], [-4.183, 6.203, -8.699], [-0.008, 2.056, -8.629], [-4.162, 2.09, -8.71], [-4.16, 10.434, -8.642], [-0.007, 6.244, -8.682], [-4.147, 4.141, -7.295], [-4.154, 8.308, -7.314], [0.0, 0.014, -7.232], [0.016, 4.167, -7.294], [0.002, 8.321, -7.311], [-6.214, 4.153, -5.914], [2.088, 4.153, -5.933], [2.064, 8.311, -5.917], [-2.068, 4.153, -5.934], [-2.077, 8.309, -5.942], [-2.077, 10.385, -4.323], [-6.231, 6.231, -4.323], [2.077, 6.231, -4.323], [-2.077, 2.077, -4.323], [-2.077, 6.231, -4.323], [-4.154, 2.077, -2.726], [-4.154, 6.231, -2.726], [-4.154, 10.385, -2.726], [0.0, 2.077, -2.726], [0.0, 6.231, -2.726], [-4.154, 4.154, -1.363], [-4.154, 8.308, -1.363], [0.0, 0.0, -1.363], [0.0, 4.154, -1.363], [0.0, 8.308, -1.363], [-6.231, 4.154, 0.0], [2.077, 4.154, 0.0], [2.077, 8.308, 0.0], [-2.077, 4.154, 0.0], [-2.077, 8.308, 0.0], [-2.077, 10.385, 1.597], [-6.231, 6.231, 1.597], [2.077, 6.231, 1.597], [-2.077, 2.077, 1.597], [-2.077, 6.231, 1.597], [-4.154, 2.077, 3.195], [-4.154, 6.231, 3.195], [-4.154, 10.385, 3.195], [0.0, 2.077, 3.195], [0.0, 6.231, 3.195], [-4.154, 4.154, 4.557], [-4.154, 8.308, 4.557], [0.0, 0.0, 4.557], [0.0, 4.154, 4.557], [0.0, 8.308, 4.557], [-6.23, 4.147, 5.927], [2.074, 4.144, 5.929], [2.077, 8.302, 5.92], [-2.076, 4.155, 5.928], [-2.075, 8.303, 5.926], [2.063, 6.227, 7.515], [-2.085, 10.378, 7.524], [-2.075, 2.072, 7.513], [-6.236, 6.22, 7.53], [-2.07, 6.232, 7.53], [0.005, 10.364, 9.118], [-4.172, 10.378, 9.118], [-4.15, 6.23, 9.124], [-0.011, 2.064, 9.131], [0.006, 6.218, 9.148], [-4.135, 4.136, 10.46], [-4.181, 8.31, 10.484], [-4.16, 12.446, 10.481], [0.014, 4.132, 10.507], [-0.009, 8.302, 10.501], [-6.222, 4.156, 11.811], [-2.07, 4.147, 11.856], [-2.106, 8.332, 11.86], [2.072, 8.293, 11.912], [-6.221, 8.31, 11.906], [-2.161, 6.264, 13.442], [-2.11, 10.418, 13.469], [-6.173, 6.202, 13.501], [1.998, 6.232, 13.557], [-1.993, 2.087, 13.509], [0.054, 0.246, 14.628], [0.11, 3.011, 15.214], [-4.144, 2.428, 15.209], [-4.107, 5.324, 15.12], [-0.244, 5.986, 15.338], [-4.163, 10.013, 15.312], [-2.098, 3.97, 16.144], [-6.184, 3.904, 15.997], [-0.233, 8.378, 16.112], [1.903, 4.838, 16.105], [-2.806, 7.622, 16.022], [2.202, 9.331, 16.422], [-5.906, 6.572, 16.851], [-4.122, 11.896, 17.801], [-1.896, 5.737, 18.107], [-1.915, 9.937, 17.457], [1.034, 6.683, 17.91], [-5.15, 4.208, 18.372], [0.228, 3.809, 18.22], [-2.644, 2.93, 18.491], [-4.731, 9.025, 18.088], [-4.129, 6.622, 18.891], [-7.229, 5.702, 19.006], [-1.128, 8.057, 18.994], [2.156, 8.816, 18.983], [-3.293, 10.341, 19.844], [1.735, 5.203, 20.052], [-4.469, 3.012, 20.568], [-1.33, 4.215, 20.391], [-2.228, 6.483, 20.992], [-5.314, 5.424, 20.993], [0.738, 7.504, 20.732], [-0.074, 0.055, 20.807], [-4.465, 8.232, 21.006], [0.779, 3.005, 21.217], [-1.545, 9.237, 21.325], [-2.246, 1.901, 21.241], [2.65, 6.289, 22.368], [-0.264, 5.229, 22.663], [-6.493, 3.243, 22.708], [-3.386, 4.215, 22.675], [-4.815, 6.548, 23.234], [-8.076, 5.305, 23.16], [-1.866, 7.161, 23.509], [1.171, 8.267, 23.18], [-3.83, 8.973, 23.756], [1.261, 3.409, 24.092], [-0.866, 9.554, 24.098], [-1.99, 2.249, 24.044], [0.19, 6.59, 25.117], [-3.285, 5.604, 25.15], [3.157, 7.693, 24.887], [-6.273, 4.756, 25.076], [-5.847, 9.453, 25.634], [-0.946, 4.241, 25.553], [-2.876, 10.636, 25.64], [-4.061, 3.183, 25.618], [-5.642, 7.044, 26.528], [-0.516, 1.747, 26.377], [-2.575, 8.094, 26.235], [-3.618, 0.735, 26.503], [1.21, 6.634, 27.78], [-1.9, 5.74, 27.681], [-8.131, 3.56, 27.747], [-5.028, 4.58, 27.758], [0.317, 3.936, 27.963], [-2.687, 2.966, 27.987], [-4.688, 9.151, 28.062], [-5.882, 1.794, 28.06], [-7.139, 5.77, 28.664], [-1.954, 0.575, 28.647], [-3.997, 6.757, 28.803], [-0.909, 7.799, 28.831], [-6.601, 9.424, 29.936], [-1.447, 4.301, 29.965], [-3.473, 10.433, 30.075], [-4.578, 3.186, 29.947], [-5.369, 5.445, 30.779], [-8.429, 4.444, 30.67], [-2.215, 6.52, 30.914], [0.992, 7.566, 30.731], [-7.59, 7.243, 30.8], [-2.452, 2.056, 30.808], [-4.554, 8.239, 30.914], [-1.314, 9.296, 30.996], [0.046, 5.43, 32.422], [-3.298, 4.33, 32.414], [-5.182, 10.628, 32.522], [-6.436, 3.232, 32.523]]}, "structure_relaxed_in_r2scan": {"lattice_angstrom": [[4.154, 8.308, 0.0], [-8.308, 4.154, 0.0], [2.377, 0.27, 47.895]], "species": ["Ga", "Ga", "Au", "Au", "Au", "Ga", "Au", "Ga", "Au", "Ga", "Ga", "Ga", "Au", "Ga", "Au", "Au", "Au", "Au", "Au", "Au", "In", "In", "In", "In", "In", "As", "As", "As", "As", "As", "Ga", "Ga", "Ga", "Ga", "Ga", "As", "As", "As", "As", "As", "In", "In", "In", "In", "In", "As", "As", "As", "As", "As", "Ga", "Ga", "Ga", "Ga", "Ga", "As", "As", "As", "As", "As", "In", "In", "In", "In", "In", "As", "As", "As", "As", "As", "Ga", "Ga", "Ga", "Ga", "Ga", "As", "As", "As", "As", "As", "In", "In", "In", "In", "In", "As", "As", "As", "As", "As", "Ga", "Ga", "Ga", "Ga", "Ga", "As", "As", "As", "As", "As", "In", "In", "In", "In", "In", "Au", "Au", "Au", "Au", "Au", "Au", "Ga", "Ga", "Ga", "Ga", "Au", "Au", "Au", "Au", "Au", "Au", "Au", "Au", "Au", "Au", "Au", "Ga", "Ga", "Ga", "Ga", "Ga", "Ga", "Ga", "Ga", "Au", "Au", "Au", "Au", "Au", "Au", "Au", "Au", "Au", "Au", "Au", "Au", "Ga", "Ga", "Ga", "Ga", "Au", "Au", "Au", "Au", "Au", "Au", "Au", "Au", "Ga", "Ga", "Ga", "Ga", "Au", "Au", "Au", "Au", "Au", "Au", "Au", "Au", "Au", "Au", "Au", "Au", "Ga", "Ga", "Ga", "Ga", "Ga", "Ga", "Ga", "Ga", "Au", "Au", "Au", "Au", "Au", "Au", "Au", "Au", "Au", "Au", "Au", "Au"], "cartesian_positions_angstrom": [[-6.263, 6.138, -14.211], [-3.01, 7.4, -14.684], [-3.234, 2.462, -14.728], [2.956, 4.381, -14.683], [-0.0, 3.62, -14.532], [-0.219, 8.457, -14.843], [-2.372, 9.951, -14.412], [-1.023, 1.227, -14.906], [-4.334, 6.663, -12.444], [0.176, 6.247, -12.903], [-3.302, 4.512, -13.113], [-4.437, 11.652, -12.962], [-0.011, 1.644, -12.441], [-4.433, 2.007, -12.526], [-5.979, 4.074, -12.32], [1.474, 8.401, -12.062], [-1.643, 8.106, -12.217], [1.598, 4.136, -11.994], [-4.165, 9.373, -12.08], [-1.152, 4.197, -11.853], [-6.309, 6.116, -10.317], [-2.15, 6.229, -10.324], [-2.087, 2.146, -10.303], [-2.155, 10.369, -10.343], [2.063, 6.296, -10.347], [-4.207, 6.186, -8.678], [-0.035, 2.041, -8.611], [-4.194, 2.08, -8.684], [-4.196, 10.444, -8.649], [-0.026, 6.239, -8.693], [-4.163, 4.126, -7.284], [-4.176, 8.308, -7.329], [-0.025, 0.012, -7.222], [0.006, 4.161, -7.307], [-0.021, 8.31, -7.313], [-6.233, 4.152, -5.907], [2.075, 4.156, -5.932], [2.037, 8.306, -5.907], [-2.074, 4.153, -5.931], [-2.098, 8.308, -5.944], [-2.077, 10.385, -4.323], [-6.231, 6.231, -4.323], [2.077, 6.231, -4.323], [-2.077, 2.077, -4.323], [-2.077, 6.231, -4.323], [-4.154, 2.077, -2.726], [-4.154, 6.231, -2.726], [-4.154, 10.385, -2.726], [0.0, 2.077, -2.726], [0.0, 6.231, -2.726], [-4.154, 4.154, -1.363], [-4.154, 8.308, -1.363], [0.0, 0.0, -1.363], [0.0, 4.154, -1.363], [0.0, 8.308, -1.363], [-6.231, 4.154, 0.0], [2.077, 4.154, 0.0], [2.077, 8.308, 0.0], [-2.077, 4.154, 0.0], [-2.077, 8.308, 0.0], [-2.077, 10.385, 1.597], [-6.231, 6.231, 1.597], [2.077, 6.231, 1.597], [-2.077, 2.077, 1.597], [-2.077, 6.231, 1.597], [-4.154, 2.077, 3.195], [-4.154, 6.231, 3.195], [-4.154, 10.385, 3.195], [0.0, 2.077, 3.195], [0.0, 6.231, 3.195], [-4.154, 4.154, 4.557], [-4.154, 8.308, 4.557], [0.0, 0.0, 4.557], [0.0, 4.154, 4.557], [0.0, 8.308, 4.557], [-6.232, 4.149, 5.924], [2.074, 4.143, 5.925], [2.076, 8.302, 5.919], [-2.078, 4.152, 5.921], [-2.076, 8.302, 5.924], [2.067, 6.224, 7.519], [-2.087, 10.378, 7.525], [-2.076, 2.071, 7.516], [-6.234, 6.22, 7.534], [-2.074, 6.225, 7.528], [-0.0, 10.363, 9.113], [-4.17, 10.375, 9.123], [-4.15, 6.223, 9.128], [-0.012, 2.059, 9.13], [0.002, 6.207, 9.137], [-4.136, 4.129, 10.475], [-4.181, 8.303, 10.494], [-4.171, 12.444, 10.497], [0.0, 4.125, 10.511], [-0.015, 8.293, 10.49], [-6.224, 4.139, 11.82], [-2.074, 4.146, 11.865], [-2.1, 8.317, 11.853], [2.045, 8.286, 11.889], [-6.229, 8.304, 11.9], [-2.125, 6.266, 13.474], [-2.076, 10.387, 13.482], [-6.128, 6.196, 13.505], [2.051, 6.232, 13.561], [-1.958, 2.067, 13.508], [0.069, 0.443, 14.709], [0.143, 3.152, 15.134], [-4.095, 2.422, 15.201], [-4.097, 5.303, 15.112], [-0.204, 5.988, 15.336], [-4.133, 10.219, 15.353], [-2.098, 3.971, 16.115], [-6.176, 3.821, 15.973], [-0.297, 8.372, 16.06], [1.983, 4.877, 16.109], [-2.918, 7.668, 16.02], [2.159, 9.288, 16.487], [-5.905, 6.569, 16.802], [-4.072, 11.908, 17.859], [-1.886, 5.736, 18.057], [-1.915, 9.891, 17.499], [1.036, 6.695, 17.897], [-5.162, 4.183, 18.334], [0.231, 3.833, 18.175], [-2.659, 2.905, 18.48], [-4.704, 9.038, 18.121], [-4.108, 6.617, 18.847], [-7.189, 5.758, 19.009], [-1.048, 8.051, 19.004], [2.208, 8.803, 19.038], [-3.269, 10.33, 19.911], [1.732, 5.158, 20.032], [-4.484, 3.004, 20.554], [-1.296, 4.17, 20.358], [-2.176, 6.463, 20.901], [-5.251, 5.442, 20.937], [0.793, 7.447, 20.735], [-0.044, 0.07, 20.838], [-4.464, 8.241, 21.024], [0.798, 2.971, 21.258], [-1.502, 9.194, 21.361], [-2.261, 1.914, 21.257], [2.612, 6.259, 22.471], [-0.336, 5.135, 22.709], [-6.435, 3.221, 22.669], [-3.391, 4.212, 22.673], [-4.863, 6.559, 23.219], [-8.107, 5.143, 23.256], [-1.821, 7.181, 23.402], [1.188, 8.355, 23.145], [-3.788, 8.936, 23.75], [1.178, 3.274, 24.127], [-0.859, 9.572, 24.158], [-1.913, 2.31, 24.062], [0.197, 6.654, 25.039], [-3.243, 5.698, 25.082], [3.015, 7.743, 25.017], [-6.144, 4.734, 25.011], [-5.845, 9.387, 25.457], [-0.927, 4.336, 25.528], [-2.916, 10.69, 25.589], [-3.959, 3.236, 25.571], [-5.704, 7.035, 26.547], [-0.53, 1.79, 26.435], [-2.581, 8.127, 26.251], [-3.633, 0.775, 26.542], [1.25, 6.626, 27.684], [-1.937, 5.745, 27.671], [-8.14, 3.538, 27.719], [-5.019, 4.562, 27.714], [0.269, 3.975, 27.981], [-2.693, 2.977, 28.038], [-4.691, 9.123, 28.02], [-5.886, 1.782, 28.062], [-7.141, 5.789, 28.628], [-1.974, 0.568, 28.686], [-3.994, 6.746, 28.83], [-0.867, 7.756, 28.834], [-6.644, 9.434, 29.896], [-1.494, 4.323, 30.036], [-3.506, 10.455, 30.035], [-4.574, 3.202, 29.954], [-5.402, 5.463, 30.696], [-8.449, 4.475, 30.608], [-2.219, 6.544, 30.965], [0.994, 7.557, 30.751], [-7.617, 7.259, 30.803], [-2.466, 2.049, 30.859], [-4.571, 8.273, 30.874], [-1.316, 9.297, 30.925], [0.087, 5.384, 32.424], [-3.32, 4.341, 32.396], [-5.153, 10.63, 32.499], [-6.466, 3.234, 32.404]]}}], "notes_on_the_results": {"notes": ["at electron barriers under 0.17 eV the Fermi level is inside r²SCAN's own conduction band, whose electrons may hold the barrier up", "the search could add or remove atoms at the chemical potentials given, as if from a reservoir, and the interface energy includes what that gained; had the two crystals been their only source, with pure elements left over or the alloy's proportions shifted, the same cells would give 0.33 J/m², or less if those elements reacted in turn", "the learned potential has this contact's own cell up to 4% from r²SCAN's, so its choice of cells, and the strain energy that the interface energy rests on, are less sure", "along (001) this ordered alloy is a stack of pure planes, and the search tried only three of each face's four endings, so which parent compound's layer meets the contact, and a surplus of up to a plane, may come from that limit or from only a slight preference", "the calculated gap is 0.2 to 0.4 eV narrower than the measured one"]}, "run_times": ["structure search with the learned potential PET-MAD (194 atoms): 810 s on 16 vCPUs (AMD EPYC).", "r²SCAN relaxation in our DFT code (194 atoms): 320 s on 60 vCPUs (Intel Xeon).", "r²SCAN single point in our DFT code (194 atoms): 2,125 s on 60 vCPUs (Intel Xeon)."]}